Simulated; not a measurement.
{"formula": "MnCu4Zn7", "space_group": "P-1", "property": "electric field gradients and quadrupole couplings", "method": {"name": "r²SCAN", "program": "dft", "known_error": "In our tests on 74 crystals, none a known magnet or with a U, 83 quadrupole couplings lay typically 10% from the measured ones, but small ones can be far off, and in four salts with nearly degenerate d orbitals Fe's Mössbauer splittings were mostly 1.6 to 3 times too large."}, "notes": ["The gradients are for atoms at rest. Vzz is the tensor's principal value of largest size. A coupling is the size of eQVzz/h, for the isotope's tabulated quadrupole moment Q (Stone, IAEA, INDC(NDS)-0833, 2021). A site's number counts its element's sites in the structure's order.", "At Mn, Zn1, Zn2, Zn3 and Zn4, a coarser mesh of k-points may change the gradient by up to a quarter, or by 0.04 × 10²¹ V/m² where it is small.", "The gradients are those of the magnetic state, whose order, uneven filling of the orbitals or slight distortion can give a site a gradient or an asymmetry that the structure's symmetry forbids. Where it makes a site's atoms differ, the largest is given. An NQR line leaves out the hyperfine field of that order, which would split it.", "The remaining notes are on the crystal's structure and ground state.", "A non-collinear magnetic order, of which none was calculated, may be lower.", "r²SCAN can give a metal moments that are too large, or that the real one lacks, and can choose the wrong order."], "caution": "Some of these results are doubtful; see the notes after them.", "structure": {"cell": {"a": 4.616, "b": 5.266, "c": 6.6, "alpha": 78.49, "beta": 83.64, "gamma": 89.84}, "sites": [["Mn", "1a", 0, 0, 0], ["Cu", "2i", 0.1081, 0.6669, 0.3338], ["Cu", "2i", 0.3906, 0.0815, 0.6682], ["Zn", "1c", 0, 0.5, 0], ["Zn", "2i", 0.1218, 0.1616, 0.3418], ["Zn", "2i", 0.3764, 0.5845, 0.6577], ["Zn", "2i", 0.4955, 0.751, 0.008]], "relaxed_in": "r²SCAN", "starting_structure": "a calculated one from the Alexandria database"}, "values": {"sites": {"Mn": {"Vzz_1e21_V_per_m2": 1.76, "asymmetry": 0.96, "isotope": "55Mn", "quadrupole_coupling_size_MHz": 14.1, "highest_NQR_line_MHz": 3.75}, "Cu1": {"Vzz_1e21_V_per_m2": 1.19, "asymmetry": 0.59, "Vzz_axis": "at 63° to its shortest bond (to Zn)", "isotope": "63Cu", "quadrupole_coupling_size_MHz": 6.35, "highest_NQR_line_MHz": 3.35}, "Cu2": {"Vzz_1e21_V_per_m2": -1.48, "asymmetry": 0.67, "Vzz_axis": "at 86° to its shortest bond (to Zn)", "isotope": "63Cu", "quadrupole_coupling_size_MHz": 7.86, "highest_NQR_line_MHz": 4.22}, "Zn1": {"Vzz_1e21_V_per_m2": -3.64, "asymmetry": 0.33, "isotope": "67Zn", "quadrupole_coupling_size_MHz": 10.7, "highest_NQR_line_MHz": 3.15}, "Zn2": {"Vzz_1e21_V_per_m2": 1.88, "asymmetry": 0.88, "isotope": "67Zn", "quadrupole_coupling_size_MHz": 5.53, "highest_NQR_line_MHz": 1.49}, "Zn3": {"Vzz_1e21_V_per_m2": 1.03, "asymmetry": 0.63, "isotope": "67Zn", "quadrupole_coupling_size_MHz": 3.04, "highest_NQR_line_MHz": 0.856}, "Zn4": {"Vzz_1e21_V_per_m2": -0.99, "asymmetry": 0.97, "isotope": "67Zn", "quadrupole_coupling_size_MHz": 2.93, "highest_NQR_line_MHz": 0.779}}}, "ground_state": {"method": "r²SCAN", "program": "dft", "energy_above_hull_meV_per_atom": 55, "magnetic_order": "antiferromagnetic"}, "notes_on_the_results": {"notes": ["By Löwdin's projections, Cu1's d orbitals hold 9.81 electrons, and dxy + dx²−y² − (dxz + dyz)/2 − dz² is 0.00, with z along the axis of Vzz; Cu2's d orbitals hold 9.81 electrons, and dxy + dx²−y² − (dxz + dyz)/2 − dz² is 0.00, with z along the axis of Vzz. These counts move charge from anions to cations, so they compare only between sites with like neighbours, and to about 0.03 electron. A positive imbalance makes Vzz more positive, but uneven p orbitals, which aren't counted, often outweigh it.", "Where the asymmetry is near 1, Vzz's sign and axis say little."]}, "run_times": {"this_property": ["r²SCAN single point with electric field gradients, 2 runs (24 atoms, spin-polarised): 1.8 min (320 k-points) and 10 min (630 k-points) on 16 vCPUs.", "r²SCAN single point (24 atoms, 320 k-points, spin-polarised): 2.8 min on 16 vCPUs (AMD EPYC).", "Together these used 3.9 vCPU-hours."]}}